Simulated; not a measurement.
{"formula": "LiNbO3", "space_group": "R3c", "property": "refractive index and optical absorption", "method": {"name": "r²SCAN by independent particles, moved to HSE06's gap, without excitons, local fields, phonons or spin–orbit coupling", "program": "dft", "known_error": "In our tests on 54 crystals with direct gaps over 1.2 eV, it missed the refractive index measured below the gap by 3% on average, while Abbe numbers were about a quarter too high, and absorption near the edge was often only half the measured."}, "notes": ["The onsets share the error of HSE06's gap. In our tests on 35 oxides of early transition metals to which it gave over 4 eV, HSE06's gap was always wider than the measured one, mostly an edge of absorption, by 1.0 eV on average.", "The remaining notes are on the crystal's structure and ground state.", "In a wide-gap oxide of Ti, V, Nb, Ta, Mo or W, the gap in r²SCAN is typically 0 to 15% below the measured edge of absorption, by our tests."], "values": {"refractive_index_at_long_wavelengths": 2.17, "electronic_permittivity": 4.69, "refractive_index_at_589_nm": 2.23, "refractive_index_at_589_nm_by_polarisation": {"across c": 2.26, "along c": 2.16}, "birefringence_at_long_wavelengths": 0.098, "birefringence_at_589_nm": 0.107, "abbe_number": 26, "onset_of_direct_absorption_at_1_per_μm_eV": 5.1, "onset_above_band_gap_eV": 0.07, "onset_of_direct_absorption_at_10_per_μm_eV": 5.3, "direct_absorption_at_589_nm_per_μm": 0, "efficiency_of_an_ideal_solar_cell_0.5_μm_thick_by_direct_absorption_percent": 0.0}, "measured": ["The measured optical gap is 3.95 eV, taking the gap as indirect, at an unstated temperature, by optical absorption, on a near-stoichiometric single crystal, taken here to be of the form with space group R3c (Bhatt et al., Physica Status Solidi A, 2012).", "The measured electronic permittivity is 4.6, along c (quoted by Li et al., Scientific Reports, 2016).", "The measured refractive index is 2.13, for light of 1,550 nm polarised along c (quoted by Zhu et al., arXiv:2102.11956, 2021).", "The measured refractive index is 2.21, for light of 1,550 nm polarised in the basal plane (quoted by Zhu et al., arXiv:2102.11956, 2021).", "A measured optical gap includes the effect of vibrations, which usually narrow it, by as much as 1 eV in the widest gaps. The exciton's binding lowers it too, and only some calculations include that. It can lie above a calculated one where the gap is indirect or forbidden, or where it is read from a Tauc plot, which depends on the kind of transition that is assumed.", "An index that is measured with visible or near-infrared light lies above its long-wavelength limit, and the more so the nearer the light is to the gap.", "Measured: electronic permittivity 4.5 (single crystal, at 1060 nm, square of refractive index at 1.06 um).", "Measured: refractive index 2.29 (at 600 nm).", "Measured: refractive index 2.2 (at 1500 nm, in the basal plane).", "Measured: refractive index 2.2 (trigonal, single crystal, at 633 nm, along c).", "Measured: refractive index 2.2 (at 1060 nm, 298 K).", "Measured: refractive index 2.31 (single crystal, at 577 nm, in the basal plane).", "Measured: refractive index 2.2 (along c, typical value).", "Measured: refractive index 2.3 (single crystal, birefringent).", "Measured: refractive index 2.3 (single crystal, at 632.8 nm, in the basal plane).", "Measured: refractive index 2.23 (single crystal, at 530 nm, along c, 293 K).", "Measured: size of the birefringence 0.0898 (single crystal, at 650 nm).", "Measured: size of the birefringence 0.09 (single crystal, at 589 nm)."], "structure": {"cell": {"a": 5.138, "c": 13.885}, "sites": [["Li", "6a", 0, 0, 0], ["Nb", "6a", 0, 0, 0.218], ["O", "18b", 0.0448, 0.3436, 0.281]], "relaxed_in": "r²SCAN", "starting_structure": "a calculated one from the Materials Project"}, "ground_state": {"method": "r²SCAN", "program": "dft", "energy_above_hull_meV_per_atom": 0, "magnetic_order": "none"}, "notes_on_the_results": {"notes": ["Every transition is moved up by 1.03 eV, which makes the least direct gap 5.10 eV, as in HSE06. The band gap in HSE06 is 5.03 eV, and without phonons nothing is absorbed between the two.", "The transition across r²SCAN's least direct gap, at Γ, is weak: its Kane energy 2|p|²/m is 0.33 eV, as a mean over polarisations (0.50 across c and 0.00 along c). Several states lie at each end, and the Kane energy is summed over those at one end. The first transition at that point whose mean Kane energy is 1 eV or more lies 0.88 eV higher.", "The polarisations' onsets lie close together: their spread, from where one reaches 1 per μm to where all do, is 0.03 eV.", "Up to 12 eV, the mean ε₂, smoothed by 0.1 eV, has peaks of 8.8 at 5.8 eV, 10 at 6.6 eV and 5.8 at 10.2 eV.", "The remaining notes are on the crystal's structure and ground state.", "The crystal's relaxation began in space group P1 with 40 atoms in the primitive cell, and ended within 0.03 Å of the higher symmetry of space group R3c."]}, "run_times": {"this_property": ["HSE06 single point with band energies (10 atoms, 4×4×4 k-mesh, bands at 5 k-points): 17 s on 16 vCPUs (AMD EPYC).", "r²SCAN single point with independent-particle optics (10 atoms, 196 k-points, 70 bands, k·p interpolation between the k-points): 36 s on 4 vCPUs (AMD EPYC).", "r²SCAN single point with independent-particle optics (10 atoms, 196 k-points, 1 k-point for the optics, 27 empty bands): 10 s on 4 vCPUs (AMD EPYC).", "Together these used 7.6 vCPU-minutes."]}}